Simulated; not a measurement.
{"formula": "Ba2AuIn", "space_group": "P4/mmm", "property": "orbital make-up of the electronic states", "method": {"name": "r²SCAN, with Löwdin's projections of the states", "program": "our DFT code", "known_error": "In our tests on 61 crystals, our DFT code and VASP agreed within 0.05 eV on a centre and 1 point on a share nine times in ten, but another choice of orbitals often changes a share by 10 to 60% of itself, and typically moves a centre by 0.1 eV, or by 0.3 for an early metal's d and 0.7 for a metal's p."}, "notes": ["Our DFT code projects the states on free atoms' orbitals, made orthogonal by Löwdin's method, and our own script averages over energy, so counts and shares are approximate.", "A shell's centre is the mean energy of the middle 80% of its filled states, over all its element's atoms, and its marks are the means around their 10% and 90% points. Its count includes its share of the bonds, so a formally empty shell has one too.", "Energies are from the Fermi level, and states are counted down to −12 eV, or −17 for Ba 5p, In 5s and In 5p. A shell may have gaps between its marks, so its centre is a mean and needn't be a level. Weight in a distant band can pull a mark far out, and the centre too.", "Densities of states are of both spins, and are converged to about 5%, except beside narrow peaks and in dips. Those at the Fermi level are averaged over about 0.1 eV, so beside a steep edge they take in its tail.", "The rest of the states lies in shells that aren't named, such as most elements' outer s, or in no orbital, as between the atoms. Most metals' empty p shells aren't projected on, so their neighbours' counts and shares take in part of that weight.", "The empty d shell of Ba is projected on for the shares, and not for the counts.", "The d shell of Ba is wide enough to take in part of the neighbours' states, so its weight at the Fermi level can be too high.", "These states are calculated without spin–orbit coupling, which would split Au 5d, Ba 5p and In 5p."], "structure": {"cell": {"a": 5.942, "c": 4.007}, "sites": [["Ba", "2e", 0, 0.5, 0.5], ["Au", "1a", 0, 0, 0], ["In", "1c", 0.5, 0.5, 0]], "relaxed_in": "r²SCAN", "starting_structure": "a calculated one from the Alexandria database"}, "values": {"filled_shells": {"Ba 5p": {"electrons_per_atom": 6.0, "centre_eV": -14.13, "lower_mark_eV": -14.5, "upper_mark_eV": -13.9}, "Au 5d": {"electrons_per_atom": 9.9, "centre_eV": -4.12, "lower_mark_eV": -4.3, "upper_mark_eV": -3.9}, "In 5s": {"electrons_per_atom": 1.7, "centre_eV": -5.07, "lower_mark_eV": -5.8, "upper_mark_eV": -3.5}, "In 5p": {"electrons_per_atom": 2.9, "centre_eV": -0.96, "lower_mark_eV": -5.3, "upper_mark_eV": -0.2}}, "states_at_the_fermi_level_per_eV_per_atom": 0.54, "mean_states_per_eV_per_atom_in_ranges_from_the_fermi_level": {"−1.5 to 0 eV": 0.62, "−0.3 to 0 eV": 0.52, "0 to 0.3 eV": 0.69, "0 to 1.5 eV": 0.72}, "shares_at_the_fermi_level_percent": {"Ba 5d": 40, "In 5p": 39, "Au 5d": 2, "In 5s": 2, "the rest": 16}, "states_at_the_fermi_level_per_eV_per_atom_of_its_element": {"Ba 5d": 0.43, "Au 5d": 0.048, "In 5s": 0.045, "In 5p": 0.85}}, "ground_state": {"method": "r²SCAN", "program": "our DFT code", "energy_above_hull_meV_per_atom": 86, "magnetic_order": "none"}, "notes_on_the_results": {"notes": ["Within 1.5 eV of the Fermi level the density of states, per eV and atom and averaged over about 0.1 eV, is highest (0.99) at +1.10 eV. Within 1.5 eV of the Fermi level it is lowest (0.23) at the lower end of that range."]}, "run_times": {"this_property": ["Our DFT code, r²SCAN single point with density of states, 2 runs (4 atoms, 324 k-points, 1,936-point k-mesh for the density of states): 40 to 63 s each on 4 vCPUs (Intel Xeon).", "Of these, the runs added for the analysis of the shells (methods run: r²SCAN) used 2.7 vCPU-minutes.", "Of these, the runs added for the analysis of the Fermi level (methods run: r²SCAN) used 4.2 vCPU-minutes.", "A calculation may also rest on runs that weren't added for it."]}}